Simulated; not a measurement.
{"guest": "H", "face": "Ir(211)", "about": "H on the face and between the atoms under it. That bears on whether it gathers at the face of a growing film of Ir, or is buried in it. The face was cut from the crystal with a = 3.86 Å. It has (111) terraces three atoms wide, between (100) steps.", "coverage": "7 H atoms in the cell, or 9.6 on each nm². One goes under the face while the others stay on their sites.", "method": "Plane-wave PAW DFT in VASP 6.6.1, with its usual datasets at 450 eV. rev-vdW-DF2 made the structures, from the proposals of the learned potential PET-MAD. RPBE, BEEF-vdW and r²SCAN+rVV10 are single points on those, with all lengths scaled to each one's own lattice. The face is an ideal one, in a small cell with no other defect, and energies are electronic unless they say otherwise. The slab is Ir56, 10.1 Å thick with its lowest 16 atoms held, in a cell of 0.73 nm² by 23.7 Å. Its k-mesh is 3×3 for structures and 4×4 shifted for energies, which are extrapolated from a Gaussian smearing of 0.2 eV, and have a dipole correction. The slab's runs have no spin, and each state was tested for a magnet from one start in rev-vdW-DF2. Against rev-vdW-DF2's, lengths are +0.7% in RPBE, +0.6% in BEEF-vdW, -0.4% in r²SCAN+rVV10. A depth is measured from the surface that a ball of radius 4 Å traces as it rolls over the film's nuclei. An atom is on the face where that is negative, shallow down to 2.15 Å, and deep from there to 4.3 Å.", "search": "PET-MAD relaxed 64 layers on the lone atom's sites, and DFT 3 of them. The layer is the lowest whose atoms all stay apart and on the face. The atom that goes under is PET-MAD's most weakly bound, among those whose removal moves no other by over 0.9 Å, if there are any. PET-MAD relaxed 480 starts of that atom, on the face and under it, and found 54 minima that leave the other atoms on their sites. DFT relaxed the lowest few of each zone, and also started in up to three shallow holes where PET-MAD has no minimum. A zone's state is the lowest that ended there. Any structure in which whole planes of the film had slid was set aside, even if lower, since these values are for the unfaulted film. PET-MAD then tried 0 bands between near minima, and 0 pushes of the atom. A top is the highest saddle that DFT converged on the lowest route that was found between two states, and was followed down on both sides. A route may begin at any site on the face whose depth is less than −0.8 Å, since moves along the face are taken to be easier. A lower state or route may exist, and a hop this near the face needn't have the bulk's barrier.", "known_errors": ["Our check against measurements, mostly quoted ones, had only lone atoms in pure metals, with no halogen and only two on a lattice site. It added the interstitials' zero-point energies. For the deepest H's energy against the enthalpy of solution in the bulk, in 14 cases (H), rev-vdW-DF2 was off by a mean 0.11 eV (24% of their mean size), and by 21% in the changes between them, which met our mark. The first figure is 42% in RPBE, 52% in BEEF-vdW and 23% in r²SCAN+rVV10. For the face's state against the deepest, beside the enthalpy of segregation, in 15 cases (C, S, Si and H), rev-vdW-DF2 was off by a mean 0.29 eV (23% of their mean size), and by 56% in the changes between them, which missed our mark. The first figure is 25% in RPBE, 25% in BEEF-vdW and 30% in r²SCAN+rVV10. Those on a lattice site were off by 0.70 eV (50%) and 0.75 eV (79%), against measurements that we had marked beforehand as weak.", "For the barriers against measured ones, most of which are of diffusion in the bulk and were set beside the inner hop's, in 15 cases (C, H, N and O), rev-vdW-DF2 was off by a mean 0.24 eV (18% of their mean size), and by 34% in the changes between them, which missed our mark. The first figure is 17% in RPBE, 19% in BEEF-vdW and 19% in r²SCAN+rVV10.", "In random samples, the differences between a case's states and tops moved by a mean 0.01 eV (1% of their mean size) and at most 0.10 eV, in 174 cases, with two more k-points each way in rev-vdW-DF2. Lone atoms' formation energies then moved by a mean 0.01 eV (1% of their mean size) and at most 0.14 eV, in 171 cases. The Bader charges' grid wasn't tested.", "Our DFT code, a second code with its own datasets, differed on the energies between states and tops by a mean 0.02 eV (1% of their mean size) and at most 0.14 eV, in 122 cases, and in r²SCAN+rVV10 by a mean 0.02 eV (1% of their mean size) and at most 0.15 eV, in 122 cases. It didn't repeat the formation energies.", "On lattice sites, a larger slab moved those differences in rev-vdW-DF2 by a mean 0.11 eV (13% of their mean size) and at most 0.53 eV, in 18 cases, and the formation energies by a mean 0.09 eV (5% of their mean size) and at most 0.59 eV, in 20 cases.", "Between the atoms, a larger slab moved those differences in rev-vdW-DF2 by a mean 0.08 eV (4% of their mean size) and at most 0.37 eV, in 9 cases, and the formation energies by a mean 0.05 eV (4% of their mean size) and at most 0.20 eV, in 9 cases.", "With three times the starts, on the same potential, 1 of 119 states and 1 of 15 tops were new or over 0.05 eV lower."], "states": {"on the face": {"mean_formation_energy_eV": {"from": "½ H2, in the gas", "rev-vdW-DF2": -0.65, "RPBE": -0.52, "BEEF-vdW": -0.45, "r²SCAN+rVV10": -0.78, "range": "0.33 eV, 55% of their mean size", "signs": "agree"}, "in_rev-vdW-DF2": {"depth_Å": -1.29, "height_over_the_clean_face's_outermost_atoms_Å": 0.31, "nearest_neighbours_Å": {"Ir": [1.78, 1.8]}, "nearest_other_guest_Å": 2.26, "bader_charge_e": -0.08, "largest_move_of_a_film_atom_Å": 0.07, "strain_energy_of_the_film_without_its_guests_on_the_structures_mesh_eV": 0.14, "wavenumbers_cm-1": "577 925 1409", "it_and_its_neighbours_Å": "H 0.00 0.00 0.31; Ir 0.45 -0.34 -1.38; Ir -1.36 1.15 0.07; H -1.72 -2.09 0.31; H 1.41 4.14 1.22; H -2.13 0.01 1.24; H -3.43 -4.20 0.31; H -3.86 -2.11 1.24; H -0.30 2.05 1.22"}}, "shallow": {"energy_over_that_on_the_face_eV": {"rev-vdW-DF2": 1.36, "RPBE": 1.28, "BEEF-vdW": 1.28, "r²SCAN+rVV10": 1.44, "range": "0.16 eV, 12% of their mean size", "signs": "agree"}, "in_rev-vdW-DF2": {"depth_Å": 0.71, "height_over_the_clean_face's_outermost_atoms_Å": -1.82, "nearest_neighbours_Å": {"Ir": [1.77, 1.79, 1.8, 2.21]}, "nearest_other_guest_Å": 2.98, "bader_charge_e": -0.03, "largest_move_of_a_film_atom_Å": 0.1, "strain_energy_of_the_film_without_its_guests_on_the_structures_mesh_eV": 0.31, "wavenumbers_cm-1": "739 976 1084", "it_and_its_neighbours_Å": "H 0.00 0.00 -1.82; Ir 0.16 1.70 -1.34; Ir -1.64 -0.55 -1.34; Ir 1.04 -0.89 -0.64; Ir -0.76 0.58 -3.82; H -2.03 -0.19 0.35; H 2.88 -2.42 1.21; H -2.34 1.88 1.23; H -3.72 -2.30 0.32; H -4.15 -0.19 1.25; H -0.45 3.83 1.17"}}, "deep": {"energy_over_that_on_the_face_eV": {"rev-vdW-DF2": 1.48, "RPBE": 1.4, "BEEF-vdW": 1.4, "r²SCAN+rVV10": 1.57, "range": "0.17 eV, 12% of their mean size", "signs": "agree"}, "in_rev-vdW-DF2": {"depth_Å": 3.07, "height_over_the_clean_face's_outermost_atoms_Å": -3.7, "nearest_neighbours_Å": {"Ir": [1.86, 1.96, 1.96, 2.02, 2.02, 2.1]}, "nearest_other_guest_Å": 5.06, "bader_charge_e": 0.0, "largest_move_of_a_film_atom_Å": 0.09, "strain_energy_of_the_film_without_its_guests_on_the_structures_mesh_eV": 0.29, "wavenumbers_cm-1": "331 353 612", "it_and_its_neighbours_Å": "H 0.00 0.00 -3.70; Ir 0.83 -0.67 -2.18; Ir -0.09 -1.73 -4.62; Ir 1.68 0.44 -4.62; Ir -1.87 -0.27 -2.99; Ir -0.10 1.89 -2.99; Ir -0.97 0.79 -5.39; H -2.23 3.56 0.33; H 2.64 1.36 1.24; H -0.80 -2.85 1.24; H -3.93 1.47 0.33; H -2.64 -4.89 1.26; H 1.07 -0.87 1.17"}}}, "barriers": {"rates": "By transition-state theory for one atom, at kT/h over the highest in free energy of the top and the two states, with no tunnelling or count of equivalent paths. Only that atom vibrates, harmonically and as in rev-vdW-DF2, with modes under 50 cm⁻¹ raised to that. At a top it has the two modes across its own motion.", "°C": [200, 300, 400], "from the face to the shallow state": {"route": "PET-MAD had no route, so DFT searched from the straight line between the buried state and a near site on the face.", "inward": {"barrier_eV": {"rev-vdW-DF2": 1.4, "RPBE": 1.31, "BEEF-vdW": 1.3, "r²SCAN+rVV10": 1.46, "range": "0.16 eV, 12% of their mean size"}, "rev-vdW-DF2_zero_point_change_to_the_top_eV": 0.02, "rev-vdW-DF2_prefactor_at_300_°C_per_s": "8.3e+12", "log10_rate_constant_per_s": {"rev-vdW-DF2": [-2.2, 0.5, 2.3], "RPBE": [-1.3, 1.2, 3.0], "BEEF-vdW": [-1.2, 1.3, 3.1], "r²SCAN+rVV10": [-2.9, -0.1, 1.8], "range": [1.7, 1.4, 1.3]}}, "outward": {"barrier_eV": {"rev-vdW-DF2": 0.04, "RPBE": 0.03, "BEEF-vdW": 0.02, "r²SCAN+rVV10": 0.02, "range": "0.02 eV, of values near zero"}, "rev-vdW-DF2_zero_point_change_to_the_top_eV": 0.03, "rev-vdW-DF2_prefactor_at_300_°C_per_s": "8.9e+12", "log10_rate_constant_per_s": {"rev-vdW-DF2": [12.2, 12.4, 12.5], "RPBE": [12.3, 12.5, 12.6], "BEEF-vdW": [12.4, 12.5, 12.6], "r²SCAN+rVV10": [12.4, 12.5, 12.6], "range": [0.2, 0.1, 0.1]}}, "top_in_rev-vdW-DF2": {"depth_Å": 0.29, "height_over_the_clean_face's_outermost_atoms_Å": -1.43, "nearest_neighbours_Å": {"Ir": [1.71, 1.71, 1.72]}, "nearest_other_guest_Å": 2.66, "bader_charge_e": -0.1, "largest_move_of_a_film_atom_Å": 0.15, "strain_energy_of_the_film_without_its_guests_on_the_structures_mesh_eV": 0.46, "wavenumbers_cm-1": "1564 1657", "it_and_its_neighbours_Å": "H 0.00 0.00 -1.43; Ir 0.25 1.69 -1.37; Ir 1.15 -0.98 -0.62; Ir -1.60 -0.63 -1.36; H -1.97 -0.26 0.34; H 2.97 -2.50 1.21; H -2.26 1.82 1.23; H -3.63 -2.37 0.33; H -4.07 -0.25 1.26; H -0.36 3.75 1.17"}, "minima_on_its_two_sides_in_rev-vdW-DF2": {"outer": {"is": "on the face", "depth_Å": -1.33, "eV_against_the_top_on_the_structures_mesh": -1.16}, "inner": {"is": "shallow", "depth_Å": 0.7, "eV_against_the_top_on_the_structures_mesh": -0.04}}}, "from the shallow state to the deep state": "Unknown, which doesn't show that it's high. The search with the potential found no route."}, "run_times": ["rev-vdW-DF2 single points on a crystal at several volumes in VASP (1 atoms): 359 s on 16 vCPUs (AMD EPYC).", "RPBE single points on a crystal at several volumes in VASP (1 atoms): 35 s on 16 vCPUs (AMD EPYC).", "BEEF-vdW single points on a crystal at several volumes in VASP (1 atoms): 226 s on 16 vCPUs (Intel Xeon).", "r²SCAN+rVV10 single points on a crystal at several volumes in VASP (1 atoms): 80 s on 16 vCPUs (AMD EPYC).", "a search with the learned potential PET-MAD, 7 runs (56 to 63 atoms): 21 to 1,124 s each on 16 vCPUs (AMD EPYC, Intel Xeon).", "rev-vdW-DF2 relaxation of a slab in VASP, with the learned potential PET-MAD choosing the steps, 21 runs (56 to 63 atoms): 708 to 2,580 s each on 16 vCPUs (AMD EPYC, Intel Xeon).", "rev-vdW-DF2 single point on a slab in VASP, with Bader's charges by critic2, 9 runs (56 to 63 atoms): 541 to 774 s each on 16 vCPUs (AMD EPYC, Intel Xeon).", "RPBE, BEEF-vdW and r²SCAN+rVV10 single points on a slab in VASP, 5 runs (56 to 63 atoms): 1,961 to 3,310 s each on 16 vCPUs (AMD EPYC, Intel Xeon).", "rev-vdW-DF2 test for spin in VASP (56 atoms): 1,859 s on 16 vCPUs (AMD EPYC).", "rev-vdW-DF2 test for spin, force constants of a guest, and single point without it in VASP, 5 runs (63 atoms): 1,910 to 3,151 s each on 16 vCPUs (AMD EPYC, Intel Xeon).", "rev-vdW-DF2 band between two minima in VASP, with the learned potential PET-MAD choosing the steps (63 atoms): 3,164 s on 32 vCPUs (Intel Xeon).", "rev-vdW-DF2 relaxation of a molecule, and its single points in four functionals, in VASP (2 atoms): 132 s on 16 vCPUs (AMD EPYC)."]}